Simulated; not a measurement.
{"formula": "BaYCuSe3", "space_group": "Cmcm", "property": "electronic permittivity and Born charges", "method": {"name": "HSE06 perturbation theory, with the ions held, on the structure from r²SCAN+rVV10", "program": "dft", "known_error": "In our tests of HSE06 on 19 crystals without moments, the electronic permittivity was typically 2% from the measured one, and at worst 35% too low."}, "notes": ["Those differ slightly, which adds to the error of any difference between the runs, and can by itself fail a check.", "The indices and the reflectance, at normal incidence, hold well below the gap and above the vibrations, and the polarisability is by Clausius and Mossotti's relation. A single permittivity is a mean over directions, and the single index and the reflectance follow from the mean electronic permittivity. The principal indices are listed lowest first, and the birefringence is their spread.", "Tensors have x along a and y in the plane of a and b, and a Born tensor is that of the atom at its site's listed position, with a row for each direction of the field. An element's sites are numbered in the structure's order.", "The structure's stability wasn't tested in HSE06.", "The remaining notes are on the crystal's structure and ground state.", "r²SCAN+rVV10 puts Cu's and Ag's filled d levels too high, so such a compound's gap is typically 0.6 to 1.1 eV too narrow, and can close."], "caution": "Some of these results are doubtful; see the notes after them.", "values": {"electronic_permittivity": 6.37, "refractive_index": 2.52, "principal_refractive_indices": [2.432, 2.567, 2.567], "birefringence": 0.135, "reflectance_below_the_gap": 0.187, "electronic_polarisability_Å3_per_formula_unit": 23.4, "electronic_permittivity_tensor": [[6.59, 0, 0], [0, 5.92, 0], [0, 0, 6.59]], "born_charges_e": [{"site": "Ba", "mean": 2.93, "tensor": [[2.62, 0, 0], [0, 3.56, 0], [0, 0, 2.61]]}, {"site": "Y", "mean": 3.69, "tensor": [[4.25, 0, 0], [0, 2.41, 0.22], [0, 0.32, 4.42]]}, {"site": "Cu", "mean": 0.53, "tensor": [[0.63, 0, 0], [0, 0.44, 0], [0, 0, 0.52]]}, {"site": "Se1", "mean": -2.36, "tensor": [[-2.06, 0, 0], [0, -1.95, 0], [0, 0, -3.07]]}, {"site": "Se2", "mean": -2.39, "tensor": [[-2.72, 0, 0], [0, -2.23, 0.24], [0, 0.36, -2.24]]}]}, "structure": {"cell": {"a": 4.148, "b": 13.908, "c": 10.591}, "sites": [["Ba", "4c", 0, 0.2538, 0.25], ["Y", "4a", 0, 0, 0], ["Cu", "4c", 0, 0.533, 0.25], ["Se", "4c", 0, 0.9321, 0.25], ["Se", "8f", 0, 0.3648, 0.5616]], "relaxed_in": "r²SCAN+rVV10", "starting_structure": "a calculated one from the Materials Project"}, "ground_state": {"method": "r²SCAN+rVV10", "program": "dft", "energy_above_hull_meV_per_atom": 0, "magnetic_order": "none"}, "notes_on_the_results": {"notes": ["The field's k-mesh was a little too coarse. So HSE06's response is corrected by two thirds of the change that r²SCAN shows from that mesh to a converged one, since HSE06's electronic permittivity changed by about that share in our tests. Uncorrected, the mean electronic permittivity is 6.23.", "Where the gap without exact exchange is narrow or closed, as it is here, HSE06's electronic permittivity can be far off."]}, "run_times": {"this_property": ["HSE06 single point (12 atoms, 24 k-points): 16 s on 16 vCPUs (AMD EPYC).", "HSE06 DFPT permittivity and Born charges with their ground state (12 atoms, 24 k-points): 11 min on 32 vCPUs (AMD EPYC).", "r²SCAN DFPT permittivity and Born charges with their ground state (12 atoms, 24 k-points): 65 s on 16 vCPUs (AMD EPYC).", "r²SCAN DFPT permittivity and Born charges with their ground state (12 atoms, 96 k-points, 96-point k-mesh for the density and further k-points of its own for the field's response): 43 s on 16 vCPUs (AMD EPYC).", "Together these used 6.4 vCPU-hours."]}}